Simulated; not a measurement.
{"formula": "C12H14O16Zn3", "space_group": "P-1", "property": "spin–orbit splittings at the band edges", "method": {"name": "r²SCAN with spin–orbit coupling", "program": "dft", "known_error": "In our tests on 11 semiconductors with no atom heavier than tellurium, r²SCAN's split-off energies were typically 5% under the measured ones (in Carrier and Wei, arXiv:cond-mat/0403409), while its gaps are usually too narrow, and its spin splittings have had only one test against measurement (Sakano et al., arXiv:1205.3005)."}, "notes": ["The bands, and so the gap, were made self-consistent with spin–orbit coupling, with no atom moved.", "The crystal has an inversion, which with time reversal keeps every level twofold, so no band's spins are split.", "Coordinates of k are in the reciprocal axes of the conventional cell.", "The remaining notes are on the crystal's structure and ground state.", "The gap in r²SCAN+rVV10 is typically 20 to 30% too narrow, by our tests."], "structure": {"cell": {"a": 6.369, "b": 6.989, "c": 9.673, "alpha": 84.36, "beta": 77.54, "gamma": 79.83}, "sites": [["Zn", "1a", 0, 0, 0], ["Zn", "2i", 0.4464, 0.7684, 0.3392], ["H", "2i", 0.0639, 0.4574, 0.7357], ["H", "2i", 0.1169, 0.408, 0.3618], ["H", "2i", 0.2093, 0.5092, 0.056], ["H", "2i", 0.2124, 0.7672, 0.8141], ["H", "2i", 0.2748, 0.0504, 0.6134], ["H", "2i", 0.3338, 0.1841, 0.4793], ["H", "2i", 0.4071, 0.3389, 0.1186], ["C", "2i", 0.0076, 0.6058, 0.6964], ["C", "2i", 0.0832, 0.2657, 0.1785], ["C", "2i", 0.1734, 0.0573, 0.2294], ["C", "2i", 0.1972, 0.6792, 0.5956], ["C", "2i", 0.2617, 0.353, 0.073], ["C", "2i", 0.3304, 0.2684, 0.9289], ["O", "2i", 0.0898, 0.7441, 0.8939], ["O", "2i", 0.133, 0.9148, 0.177], ["O", "2i", 0.2516, 0.6178, 0.4719], ["O", "2i", 0.2839, 0.1089, 0.9049], ["O", "2i", 0.2951, 0.7971, 0.6381], ["O", "2i", 0.2917, 0.0408, 0.3215], ["O", "2i", 0.3022, 0.1833, 0.5825], ["O", "2i", 0.4416, 0.3691, 0.8333]], "relaxed_in": "r²SCAN+rVV10", "starting_structure": "a measured one from the Crystallography Open Database"}, "values": {"r²SCAN_gap_without_the_coupling_eV": 5.1, "r²SCAN_gap_with_the_coupling_eV": 5.1, "valence_top_at": "near k = (−0.22, 0.22, 0.27)", "conduction_bottom_at": "near k = (0.19, −0.02, 0.21)", "valence_spin_splitting_meV": 0, "valence_spin_splitting_coefficient_α_eV_Å": 0, "conduction_spin_splitting_meV": 0, "conduction_spin_splitting_coefficient_α_eV_Å": 0}, "ground_state": {"method": "r²SCAN+rVV10", "program": "dft", "energy_above_hull_meV_per_atom": 123, "magnetic_order": "none"}, "notes_on_the_results": {"notes": ["Without the coupling, neither edge is a threefold level that lies clear of the other bands, so no split-off energy is given.", "The remaining notes are on the crystal's structure and ground state.", "Its volume ends 6% smaller than in the measured structure from which it began. The calculation leaves out thermal and zero-point expansion."]}, "run_times": {"this_property": ["r²SCAN single point, 2 runs (45 atoms): 9 s (30 k-points) and 18 s (108 k-points) on 16 vCPUs (AMD EPYC).", "r²SCAN single point with band energies, 3 runs (45 atoms, 30 k-points): from 19 s (bands at 60 k-points) to 25 s (bands at 115 k-points) on 16 vCPUs (AMD EPYC), summing to 67 s.", "r²SCAN+SOC single point with band energies (45 atoms, 30 k-points, with a search for the band edges over many further k-points): 38 s on 16 vCPUs (AMD EPYC).", "Together these used 35 vCPU-minutes."]}}